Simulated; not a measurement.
{"guest": "Sn", "face": "NiSi₂(111)", "about": "Sn in place of Si, from the face inwards. That bears on whether it gathers at the face of a growing film of NiSi2, or is buried in it. The face was cut from the crystal with a = 5.44 Å, with Si outermost.", "method": "Plane-wave PAW DFT in VASP 6.6.1, with its usual datasets at 450 eV. rev-vdW-DF2 made the structures, from the proposals of the learned potential PET-MAD. RPBE, BEEF-vdW and r²SCAN+rVV10 are single points on those, with all lengths scaled to each one's own lattice. The face is an ideal one, in a small cell with no other defect, and energies are electronic unless they say otherwise. The slab is Ni16Si32, 10.9 Å thick with its lowest 16 atoms held, in a cell of 0.51 nm² by 24.5 Å. Its k-mesh is 3×3 for structures and 5×5 for energies, which are extrapolated from a Gaussian smearing of 0.2 eV, and have a dipole correction. The slab's runs have no spin, and each state was tested for a magnet from one start in rev-vdW-DF2. Against rev-vdW-DF2's, lengths are +0.8% in RPBE, +0.3% in BEEF-vdW, -1.0% in r²SCAN+rVV10. The guest is counted from solid α-Sn, and the atom that it replaces from solid Si, which needn't be in equilibrium with this compound.", "search": "One Si atom was replaced in each of 4 of its planes. At each site, PET-MAD relaxed 32 starts up to 1.5 Å off the site, and DFT the lowest one or two that stayed within 2.4 Å of it and left the other atoms on theirs. Any structure in which whole planes of the film had slid was set aside, even if lower, since these values are for the unfaulted film. The guest may be lower between the atoms, on top of the face, or where a neighbour has filled the site, none of which is sought here, and nor is any barrier.", "known_errors": ["Our check against measurements, mostly quoted ones, had only lone atoms in pure metals, with no halogen and only two on a lattice site. It added the interstitials' zero-point energies. For the deepest H's energy against the enthalpy of solution in the bulk, in 14 cases (H), rev-vdW-DF2 was off by a mean 0.11 eV (24% of their mean size), and by 21% in the changes between them, which met our mark. The first figure is 42% in RPBE, 52% in BEEF-vdW and 23% in r²SCAN+rVV10. For the face's state against the deepest, beside the enthalpy of segregation, in 15 cases (C, S, Si and H), rev-vdW-DF2 was off by a mean 0.29 eV (23% of their mean size), and by 56% in the changes between them, which missed our mark. The first figure is 25% in RPBE, 25% in BEEF-vdW and 30% in r²SCAN+rVV10. Those on a lattice site were off by 0.70 eV (50%) and 0.75 eV (79%), against measurements that we had marked beforehand as weak.", "In random samples, the differences between a case's states and tops moved by a mean 0.01 eV (1% of their mean size) and at most 0.10 eV, in 174 cases, with two more k-points each way in rev-vdW-DF2. Lone atoms' formation energies then moved by a mean 0.01 eV (1% of their mean size) and at most 0.14 eV, in 171 cases. The Bader charges' grid wasn't tested.", "Our DFT code, a second code with its own datasets, differed on the energies between states and tops by a mean 0.02 eV (1% of their mean size) and at most 0.14 eV, in 122 cases, and in r²SCAN+rVV10 by a mean 0.02 eV (1% of their mean size) and at most 0.15 eV, in 122 cases. It didn't repeat the formation energies.", "On lattice sites, a larger slab moved those differences in rev-vdW-DF2 by a mean 0.11 eV (13% of their mean size) and at most 0.53 eV, in 18 cases, and the formation energies by a mean 0.09 eV (5% of their mean size) and at most 0.59 eV, in 20 cases.", "Between the atoms, a larger slab moved those differences in rev-vdW-DF2 by a mean 0.08 eV (4% of their mean size) and at most 0.37 eV, in 9 cases, and the formation energies by a mean 0.05 eV (4% of their mean size) and at most 0.20 eV, in 9 cases.", "With three times the starts, on the same potential, 1 of 119 states and 1 of 15 tops were new or over 0.05 eV lower."], "sites": [{"site_under_the_outermost_atoms_Å": 0.0, "the_guest_lies": "in the site", "formation_energy_eV": {"rev-vdW-DF2": -0.32, "RPBE": -0.21, "BEEF-vdW": -0.33, "r²SCAN+rVV10": -0.22, "range": "0.12 eV, 44% of their mean size", "signs": "agree"}, "energy_over_that_at_4.6_Å_eV": {"rev-vdW-DF2": -1.5, "RPBE": -1.48, "BEEF-vdW": -1.59, "r²SCAN+rVV10": -1.62, "range": "0.14 eV, 9% of their mean size", "signs": "agree"}, "in_rev-vdW-DF2": {"move_off_the_site_Å": 0.64, "height_over_the_clean_face's_outermost_atoms_Å": 0.64, "nearest_neighbours_Å": {"Ni": [2.65, 2.66, 2.66], "Si": [3.01, 3.01, 3.01]}, "bader_charge_e": 0.46, "largest_move_of_a_film_atom_Å": 0.05, "it_and_its_neighbours_Å": "Sn 0.00 0.00 0.64; Ni -1.96 1.13 -0.74; Ni 0.00 -2.27 -0.74; Ni 1.96 1.13 -0.74; Si -1.90 -1.10 -1.42; Si 0.00 2.19 -1.42; Si 1.90 -1.10 -1.42"}}, {"site_under_the_outermost_atoms_Å": 1.4, "the_guest_lies": "in the site", "formation_energy_eV": {"rev-vdW-DF2": 1.34, "RPBE": 1.46, "BEEF-vdW": 1.44, "r²SCAN+rVV10": 1.6, "range": "0.26 eV, 18% of their mean size", "signs": "agree"}, "energy_over_that_at_4.6_Å_eV": {"rev-vdW-DF2": 0.16, "RPBE": 0.19, "BEEF-vdW": 0.18, "r²SCAN+rVV10": 0.2, "range": "0.04 eV, 22% of their mean size", "signs": "agree"}, "in_rev-vdW-DF2": {"move_off_the_site_Å": 0.05, "height_over_the_clean_face's_outermost_atoms_Å": -1.39, "nearest_neighbours_Å": {"Ni": [2.45, 2.45, 2.45, 2.51], "Si": [2.77, 2.77, 2.77, 2.79, 2.79, 2.79]}, "bader_charge_e": 0.46, "largest_move_of_a_film_atom_Å": 0.17, "it_and_its_neighbours_Å": "Sn 0.00 0.00 -1.39; Ni -2.01 -1.16 -0.58; Ni 2.01 -1.16 -0.58; Ni 0.00 2.32 -0.58; Ni 0.00 0.00 -3.90; Si 1.99 1.15 0.15; Si -1.99 1.15 0.15; Si 0.00 -2.30 0.15; Si 0.00 2.27 -3.02; Si -1.96 -1.13 -3.02; Si 1.96 -1.13 -3.02"}}, {"site_under_the_outermost_atoms_Å": 3.0, "the_guest_lies": "in the site", "formation_energy_eV": {"rev-vdW-DF2": 1.15, "RPBE": 1.23, "BEEF-vdW": 1.21, "r²SCAN+rVV10": 1.34, "range": "0.19 eV, 15% of their mean size", "signs": "agree"}, "energy_over_that_at_4.6_Å_eV": {"rev-vdW-DF2": -0.03, "RPBE": -0.04, "BEEF-vdW": -0.05, "r²SCAN+rVV10": -0.06, "range": "0.03 eV, of values near zero", "signs": "too near zero to tell"}, "in_rev-vdW-DF2": {"move_off_the_site_Å": 0.11, "height_over_the_clean_face's_outermost_atoms_Å": -2.93, "nearest_neighbours_Å": {"Ni": [2.47, 2.47, 2.47, 2.5], "Si": [2.78, 2.78, 2.78, 2.82, 2.82, 2.82]}, "bader_charge_e": 0.54, "largest_move_of_a_film_atom_Å": 0.28, "it_and_its_neighbours_Å": "Sn 0.00 0.00 -2.93; Ni 0.00 -2.31 -3.81; Ni 2.00 1.16 -3.81; Ni -2.00 1.16 -3.81; Ni 0.00 0.00 -0.44; Si -1.96 1.13 -1.32; Si 1.96 1.13 -1.32; Si 0.00 -2.27 -1.32; Si 1.96 -1.13 -4.62; Si 0.00 2.26 -4.62; Si -1.96 -1.13 -4.62"}}, {"site_under_the_outermost_atoms_Å": 4.6, "the_guest_lies": "in the site", "formation_energy_eV": {"rev-vdW-DF2": 1.18, "RPBE": 1.27, "BEEF-vdW": 1.26, "r²SCAN+rVV10": 1.4, "range": "0.22 eV, 17% of their mean size", "signs": "agree"}, "in_rev-vdW-DF2": {"move_off_the_site_Å": 0.06, "height_over_the_clean_face's_outermost_atoms_Å": -4.55, "nearest_neighbours_Å": {"Ni": [2.48, 2.48, 2.48, 2.49], "Si": [2.79, 2.79, 2.79, 2.79, 2.8, 2.8]}, "bader_charge_e": 0.49, "largest_move_of_a_film_atom_Å": 0.19, "it_and_its_neighbours_Å": "Sn 0.00 0.00 -4.55; Ni 0.00 2.32 -3.68; Ni -2.01 -1.16 -3.68; Ni 2.01 -1.16 -3.68; Ni 0.00 0.00 -7.04; Si 1.97 -1.14 -6.15; Si -1.97 -1.14 -6.16; Si 0.00 2.28 -6.15; Si -1.97 1.13 -2.92; Si 1.97 1.13 -2.92; Si 0.00 -2.27 -2.92"}}], "doubts": ["Some of these results are doubtful; see the notes after them."], "notes_on_the_results": {"doubts": ["The state at 1.4 Å isn't the lowest that was found. A structure with the guest over 2.4 Å from the site lies 0.61 eV lower, in rev-vdW-DF2 on the structures' mesh, and such structures weren't sought for themselves."]}, "run_times": ["a search with the learned potential PET-MAD, 5 runs (48 atoms): 31 to 63 s each on 16 vCPUs (AMD EPYC).", "rev-vdW-DF2 single point on a slab in our DFT code, 5 runs (48 atoms): 16 to 81 s each on 16 vCPUs (AMD EPYC, Intel Xeon).", "r²SCAN+rVV10 single point on a slab in our DFT code, 5 runs (48 atoms): 42 to 170 s each on 16 vCPUs (AMD EPYC, Intel Xeon)."]}